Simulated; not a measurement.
{"step": "RhCl(PF3)2* + Zn(C2H5)* → Rh(PF3)2* + Zn(C2H5)Cl*", "face": "Rh(111)", "about": "Part of a network of reactions for the thermal atomic layer deposition of Rh on itself. The slab was cut from the crystal at rev-vdW-DF2's lattice (a = 3.811 Å), and is 6.6 Å thick, with its lowest 50% of atoms held. In rev-vdW-DF2's tests of this slab with Cl, CO and an adatom, a finer k-mesh than the energies' moved an energy of adsorption by up to 0.01 eV (0.6%), a wider cell (where the site was the same) by 0.04 eV (2.1%), and more held layers by 0.06 eV (3.0%), where the percentages are of those energies' mean size. The clean slab has no moment in rev-vdW-DF2, but r²SCAN+rVV10 has a magnetic state that is 3 meV an atom lower, which isn't used.", "method": "Plane-wave PAW DFT in our DFT code. rev-vdW-DF2 made the structures and vibrations, from starts that learned potentials proposed, and r²SCAN+rVV10, optB88-vdW and RPBE are single points on those structures. optB88-vdW is close kin to rev-vdW-DF2, so their agreement shows little, and RPBE has no dispersion, so it binds large fragments too weakly. A star marks what is adsorbed. Each fragment is alone in its cell on a clean face, where a film that grows is crowded and rough. Energies are electronic, with no zero-point energy unless they say so. The slab is Rh100, with its lowest 50 atoms held, in a cell of 1.57 nm² by 25 Å, with a dipole correction. Its k-mesh is 2×2 shifted for structures and 3×3 for energies, which are extrapolated from a Gaussian smearing of 0.2 eV. Each energy had a search for lower electronic states. rev-vdW-DF2's also tested for a magnet, and the other methods have spin only where it found one. Wavenumbers are with the slab held still, so by the reduced mass the stretch of a bond to one of its atoms is too low, by up to about half where that atom is much the lighter. Reactants and products are each at their lowest found, and apart, from runs that aren't among those timed here. For a metal complex that any cycle doses, a whole silane, H2, O2, O3 and N2O, that is only among the forms in which it lands from the gas. Atoms count as bonded within 1.22 times the sum of their covalent radii plus 0.1 Å, and hollows of different stacking aren't told apart.", "search": "The learned potential PET-MAD began 36 scans and 80 guesses with the bonds half made, and refined the lowest. DFT tried 1 of the lowest paths, and a lower one may exist. Moves between sites and conformers are taken to be faster than the step. One calculator jumped between all these structures, which is the likely cause of any warning on its trajectory's energy.", "known_errors": ["Against 15 barriers of small molecules on Ru, Rh, Ir and NiAl, derived from measurements (three are those of functionals that match molecular beams, one of them RPBE), the mean absolute error was 0.41 eV (46% of the mean size) in rev-vdW-DF2, 0.50 (55%) in r²SCAN+rVV10, 0.35 (39%) in optB88-vdW and 0.16 (18%) in RPBE. On average rev-vdW-DF2 put the 7 from the gas 0.56 eV (77%) too low, the 5 splittings on the surface 0.29 eV (31%) too low and the 3 recombinations 0.28 eV (22%) too high. In rev-vdW-DF2, 29 differences between them of over 0.2 eV (0.87 on average) were 58% off, and 86% had the right sign. So rev-vdW-DF2 missed our pass mark (0.2 eV and 25%, with differences under 50% off and 85% right in sign). RPBE met it. Trends between faces are barely tested. No measured case had a halogen, a precursor or a large ligand, or was on Mo or a silicide.", "In all 26 whole reactions that were checked against tabulated enthalpies (of metal halides, carbonyls and RuO₄), all four methods put the way from the gaseous precursor to the film too far uphill, by a mean 1.6 to 1.9 eV a molecule (47% to 57% of the mean size). Their spread doesn't show this error, and how it's shared among the steps is unknown.", "A random 162 steps were searched again on PET-MAD alone, about three times as hard and from another seed. In rev-vdW-DF2 its top was over 0.1 eV lower (about 14% of a typical barrier) in 24, and that much higher in 11. Only 10 of the lower ones were converged saddles that lead to the products, and those were at most 0.5 eV lower.", "As a test of the program alone, VASP made r²SCAN+rVV10 single points on the same structures for 1099 steps of smaller fragments without spin. Its barriers differed from our DFT code's by a mean 0.004 eV (0.6% of their mean size), and by at most 0.03."], "outcome": "On the lowest proposed path DFT couldn't converge this step's saddle, so the barrier is only an estimate, which may be too high or too low. The top is no stationary point: DFT relaxed it with its reacting coordinates held where PET-MAD's path was highest, and with springs on any other bond within the adsorbate that was about to part. Its distances from the slab were held too, as a first relaxation slid away from that point or was otherwise unsound. ", "in_rev-vdW-DF2": {"apart": {"RhCl(PF3)2*": "Rh to 3 Rh; Cl to 1 Rh; P to 1 Rh", "Zn(C2H5)*": "Zn to 3 Rh", "Rh(PF3)2*": "Rh to 3 Rh"}, "at_the_top": {"bonds_to_the_slab_Å": {"Rh1–Rh(s)": [2.54, 2.57, 2.61], "Cl2–Rh(s)": [2.6, 2.67], "Zn11–Rh(s)": [2.57, 2.69, 2.71]}, "own_bonds_Å": {"Rh1–P4": 2.17, "F3–P4": 1.58, "P4–F5": 1.57, "P4–F6": 1.59, "Rh1–P8": 2.17, "F7–P8": 1.58, "P8–F9": 1.58, "P8–F10": 1.58, "Cl2–Zn11": 2.21, "Zn11–C12": 2.0, "C12–C15": 1.53}, "bader_charge_e": -0.08, "bader_charges_e": {"Rh1": -0.12, "Cl2": -0.46, "F3": -0.81, "P4": 2.41, "F5": -0.79, "F6": -0.81, "F7": -0.79, "P8": 2.41, "F9": -0.8, "F10": -0.81, "Zn11": 0.67, "C12": -0.24, "C15": 0.04}, "work_function_eV": {"clean": 5.42, "with_it": 5.37}, "d_band_centre_of_the_bonded_atoms_when_clean_eV": -1.77, "largest_move_of_a_slab_atom_Å": 0.08, "wavenumbers_cm-1": "65i 18i 18 24 24 26 35 39 43 59 66 67 70 80 109 124 130 168 172 190 209 213 222 268 287 308 332 341 349 359 473 483 496 617 778 794 799 809 814 853 885 920 980 1094 1198 1357 1401 1437 1441 2914 2945 2976 2997 3017", "structure_Å": "Rh1 0.00 0.00 2.03; Cl2 -3.97 1.48 2.31; F3 -2.22 -2.04 3.23; P4 -0.67 -1.69 3.22; F5 -0.48 -1.65 4.78; F6 -0.11 -3.15 3.00; F7 1.29 0.78 4.88; P8 1.48 0.92 3.32; F9 1.79 2.47 3.30; F10 2.98 0.42 3.26; Zn11 -5.44 -0.16 2.13; C12 -6.45 -1.03 3.61; H13 -7.23 -1.67 3.17; H14 -5.70 -1.68 4.08; C15 -7.02 0.01 4.58; H16 -7.77 0.65 4.09; H17 -7.52 -0.49 5.42; H18 -6.24 0.66 5.00; Rh(s) -1.35 -0.89 0.03; Rh(s) 1.43 -0.86 0.03; Rh(s) 0.07 1.56 0.02; Rh(s) -5.36 1.54 0.03; Rh(s) -2.64 1.50 0.07; Rh(s) -6.71 -0.86 0.01; Rh(s) -3.98 -0.89 -0.01"}}, "notes": ["Zn(C2H5)Cl* has no energy, as it relaxed to Zn(C2H5)* + Cl*.", "Whatever has over nine atoms other than H is in a wider cell than the rest. Each energy is taken against its own cell's clean slab."], "run_times": ["a search for a fragment's poses with the learned potential PET-MAD (110 atoms): 782 s on 16 vCPUs (AMD EPYC).", "a search for a step's saddles with the learned potential PET-MAD (118 atoms): 3,746 s on 16 vCPUs (Intel Xeon).", "rev-vdW-DF2 search for a saddle and its ends in our DFT code, with the learned potential PET-MAD choosing the steps (118 atoms): 2,883 s on 16 vCPUs (Intel Xeon).", "rev-vdW-DF2 relaxation of a slab in our DFT code (100 atoms): 59 s on 16 vCPUs (AMD EPYC).", "rev-vdW-DF2 single point on a slab in our DFT code, with a search for lower electronic states, 3 runs (100 to 118 atoms): 37 to 887 s each on 16 vCPUs (AMD EPYC).", "r²SCAN+rVV10 single point on a slab in our DFT code, with a search for lower electronic states, 2 runs (100 to 118 atoms): 352 to 865 s each on 16 vCPUs (AMD EPYC, Intel Xeon).", "optB88-vdW single point on a slab in our DFT code, with a search for lower electronic states, 2 runs (100 to 118 atoms): 75 to 172 s each on 16 vCPUs (AMD EPYC).", "RPBE single point on a slab in our DFT code, with a search for lower electronic states, 2 runs (100 to 118 atoms): 57 to 130 s each on 16 vCPUs (AMD EPYC).", "rev-vdW-DF2 relaxation of a held top in our DFT code, with the learned potential PET-MAD choosing the steps (118 atoms): 237 s on 16 vCPUs (Intel Xeon).", "rev-vdW-DF2 force constants of an adsorbate by finite differences in our DFT code, 3 runs (118 atoms): 1,340 to 3,543 s each on 16 vCPUs (AMD EPYC, Intel Xeon)."]}